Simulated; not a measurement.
{"formula": "Tl2InMoF6", "space_group": "Pmmn", "property": "magnetic ground state among collinear orders", "method": {"name": "r²SCAN+U (U = 2.7 eV on Mo)", "program": "dft", "known_error": "On oxides and halides with a U in our tests, it told rightly whether a magnet has a net moment or is an antiferromagnet in 158 of 184, missed measured ordered moments by 0.3 μB on average, and gave an order to 10 of 11 that really have none. Its competing phases and elements may have used any of our builds. Put on one zero, their energies agreed within 0.13 meV per atom in nine of ten, but about one magnetic run in fifty ended in another state."}, "notes": ["The moments are spins alone, and a site's is that within a sphere whose radius is about 0.4 of its atom's shortest bond. That holds only a third to three quarters of a 4d or 5d ion's spin.", "A label such as F1 counts that element's sites, in the structure's order.", "The values with spin–orbit coupling rest on a further run, with no atom moved and the spins started along c. All the others leave it out.", "The gap in r²SCAN+U may be too narrow, but a U on Mo or W can also open a gap in a crystal that is really a metal."], "caution": "Some of these results are doubtful; see the notes after them.", "structure": {"origin_choice": 2, "cell": {"a": 6.167, "b": 8.869, "c": 7.486}, "sites": [["Tl", "4e", 0.25, 0.0262, 0.2265], ["In", "2a", 0.25, 0.25, 0.7372], ["Mo", "2b", 0.25, 0.75, 0.8448], ["F", "4e", 0.25, 0.5168, 0.8549], ["F", "4f", 0.4954, 0.25, 0.9714], ["F", "4f", 0.5023, 0.25, 0.3362]], "relaxed_in": "r²SCAN+U (U = 2.7 eV on Mo)", "starting_structure": "a calculated one from the Alexandria database"}, "values": {"magnetic_order": "ferromagnetic", "kind_of_order_is_decided_in_this_method": false, "net_moment_μB_per_formula_unit": 3.0, "magnetisation_T": 0.17, "site_moments_μB": {"Mo": 1.71, "F1": 0.03, "F3": 0.03}, "with_spin_orbit": {"sizes_of_spin_moments_μB": {"Mo": 1.71}, "net_spin_moment_μB_per_formula_unit": 3.0}, "without_it_on_the_same_k_points": {"sizes_of_spin_moments_μB": {"Mo": 1.72}, "net_spin_moment_μB_per_formula_unit": 3.0}, "list_of_orders": [{"order": "spins opposed in none of the Mo–Mo pairs at 5.88 Å, none at 6.17 Å and all at 7.48 Å", "energy_meV_per_magnetic_atom": -0.1}, {"order": "parallel spins", "energy_meV_per_magnetic_atom": 0}, {"order": "spins opposed in half of the Mo–Mo pairs at 5.88 Å, none at 6.17 Å and 2/3 at 7.48 Å", "energy_meV_per_magnetic_atom": 0.1}, {"order": "spins opposed in half of the Mo–Mo pairs at 5.88 Å, all at 6.17 Å and 2/3 at 7.48 Å", "energy_meV_per_magnetic_atom": 0.1}, {"order": "spins opposed in all of the Mo–Mo pairs at 5.88 Å, none at 6.17 Å and 1/3 at 7.48 Å", "energy_meV_per_magnetic_atom": 0.1}]}, "ground_state": {"method": "r²SCAN+U", "program": "dft", "energy_above_hull_meV_per_atom": 51}, "notes_on_the_results": {"notes": ["By their coarse meshes of k-points, the list's energies can be several meV off.", "The lowest orders that were compared lie within 1 meV per magnetic atom of each other, so in this method the crystal would order only below about 10 K, if at all, unless other pairs of spins couple more strongly.", "The lowest calculated mixture of competing phases rests on the fitted energy of Mo, with which that metal's compounds are usually off by 0.1 eV for each of its atoms, and seldom by over 0.3. Alloys and other metal-rich compounds of Mo are left out in r²SCAN+U, and one of them might lower the mixture.", "The magnetic order is undecided, since the lowest states are too close to rank with confidence. One of them has opposed spins and no net moment, and the values are for another.", "No state is clearly lower than this one, of those found from nine collinear starts. The list's distances and energies, per Mo, are from rougher runs with fewer k-points, on the structure relaxed from parallel spins. With the full k-points, and relaxed only where that promised a gain, the best other state lies 0.1 meV per Mo lower. That is so slight that parallel spins are shown by convention. The gap depends on the order: in r²SCAN+U and on the same k-points, another state, with opposed spins and no net moment, has a gap that is 0.12 eV wider. The list leaves out further states, from +0.1 up."]}}